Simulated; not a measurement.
{"series": "Exchange of hydroxide, oxide or water for L, with a charge of 0, to give Ti(IV) with 3 × L, at a net charge of −2", "what_changes": "the ligand L", "about": "These values are gathered from the members' own records, and the series may have further members that aren't given here. A pair of members is compared in the methods that have both. The methods disagree on it if two put it in opposite orders, each by more than any stated margin, and it's otherwise too close to tell if one is within that margin. Signs are counted likewise. A percentage is null where the mean size is within the margin. Agreement between methods doesn't show that they're right.", "quantities": [{"quantity": "log₁₀ K of exchange, with 12 outer waters", "methods_and_checks": ["Single points in def2-TZVPD and SMD water, with any CCSD(T) in a local approximation (DLPNO) and near its basis limit, on B3LYP-D4's structures and vibrations of the lowest forms that a learned potential proposed, at 25 °C. Any CCSD(T) has ωB97M-V's outer waters. All methods share their arrangements, which scatter by about 6 kJ/mol a solute, so small differences between members may be chance. We found too few measured constants of this sort to check it. As a rough guide, this is the check of our binding constants. Against 553 binding constants that were measured, or follow from measured constants, ωB97M-V's values with 12 outer waters were 2.5 powers of ten off on average (50% of their mean size), with a mean error of +1.8.", {"for": ["fluoride, as HF"], "about": "The local approximation can err more for a metal's oxo ions than for other species. On seven such reactions it was within 0.04 eV of canonical CCSD(T) for four, and off by 1.0, 2.2 and 2.3 powers of ten for the rest, the last being for HMnO₄'s pKa with no outer waters, which it puts at −2.0 against the canonical −4.3 (about 50% off)."}], "members": [{"member": "fluoride, as HF", "note": "[TiOF₂(OH)₂]²⁻ + HF ⇌ [TiOF₃(OH)]²⁻ + H₂O.", "ωB97M-V": 7.2, "PBE0-D3(BJ)": 6.1, "r²SCAN-D4": 5.9, "CCSD(T)": 6.6}, {"member": "oxalate, as C₂H₂O₄", "note": "[Ti(C₂O₄)₂(OH)₂]²⁻ + C₂H₂O₄ ⇌ [Ti(C₂O₄)₃]²⁻ + 2 H₂O.", "ωB97M-V": 0.2, "PBE0-D3(BJ)": 1.1, "r²SCAN-D4": 0.3}], "agreement": {"margin": 0.5, "all methods": {"on_each_member's_sign": {"agree": 1, "disagree": 0, "too_close_to_tell": 1}, "on_each_pair's_order": {"agree": 1, "disagree": 0}}, "PBE0-D3(BJ) against ωB97M-V": {"on_each_member's_sign": {"agree": 1, "disagree": 0, "too_close_to_tell": 1}, "on_each_pair's_order": {"agree": 1, "disagree": 0}, "mean_difference": -0.1, "mean_absolute_difference_as_percent_of_the_mean_size": 27.0, "mean_absolute_difference_in_changes_between_members_as_percent_of_their_mean_size": 28.6}, "r²SCAN-D4 against ωB97M-V": {"on_each_member's_sign": {"agree": 1, "disagree": 0, "too_close_to_tell": 1}, "on_each_pair's_order": {"agree": 1, "disagree": 0}, "mean_difference": -0.6, "mean_absolute_difference_as_percent_of_the_mean_size": 18.9, "mean_absolute_difference_in_changes_between_members_as_percent_of_their_mean_size": 20.0}}}, {"quantity": "log₁₀ K of exchange, with no outer waters", "methods_and_checks": ["Single points in def2-TZVPD and SMD water, with any CCSD(T) in a local approximation (DLPNO) and near its basis limit, on B3LYP-D4's structures and vibrations of the lowest forms that a learned potential proposed, at 25 °C. Each species' form was chosen by ωB97M-V, allowing for outer waters, and so needn't be its lowest without them, or in another method. We found too few measured constants of this sort to check it. As a rough guide, this is the check of our binding constants. Against 553 binding constants that were measured, or follow from measured constants, ωB97M-V's values with no outer waters were 9.3 powers of ten off on average (185% of their mean size), with a mean error of +9.3.", {"for": ["fluoride, as HF"], "about": "The local approximation can err more for a metal's oxo ions than for other species. On seven such reactions it was within 0.04 eV of canonical CCSD(T) for four, and off by 1.0, 2.2 and 2.3 powers of ten for the rest, the last being for HMnO₄'s pKa with no outer waters, which it puts at −2.0 against the canonical −4.3 (about 50% off)."}], "members": [{"member": "fluoride, as HF", "note": "[TiOF₂(OH)₂]²⁻ + HF ⇌ [TiOF₃(OH)]²⁻ + H₂O.", "ωB97M-V": 12.2, "PBE0-D3(BJ)": 12.1, "r²SCAN-D4": 12.5, "LC-ωPBE-D3(BJ)": 12.7, "CCSD(T)": 11.6}, {"member": "oxalate, as C₂H₂O₄", "note": "[Ti(C₂O₄)₂(OH)₂]²⁻ + C₂H₂O₄ ⇌ [Ti(C₂O₄)₃]²⁻ + 2 H₂O.", "ωB97M-V": 6.2, "PBE0-D3(BJ)": 7.8, "r²SCAN-D4": 7.8, "LC-ωPBE-D3(BJ)": 6.4}], "agreement": {"margin": 0.5, "all methods": {"on_each_member's_sign": {"agree": 2, "disagree": 0}, "on_each_pair's_order": {"agree": 1, "disagree": 0}}, "PBE0-D3(BJ) against ωB97M-V": {"on_each_member's_sign": {"agree": 2, "disagree": 0}, "on_each_pair's_order": {"agree": 1, "disagree": 0}, "mean_difference": 0.75, "mean_absolute_difference_as_percent_of_the_mean_size": 9.2, "mean_absolute_difference_in_changes_between_members_as_percent_of_their_mean_size": 28.3}, "r²SCAN-D4 against ωB97M-V": {"on_each_member's_sign": {"agree": 2, "disagree": 0}, "on_each_pair's_order": {"agree": 1, "disagree": 0}, "mean_difference": 0.95, "mean_absolute_difference_as_percent_of_the_mean_size": 10.3, "mean_absolute_difference_in_changes_between_members_as_percent_of_their_mean_size": 21.7}, "LC-ωPBE-D3(BJ) against ωB97M-V": {"on_each_member's_sign": {"agree": 2, "disagree": 0}, "on_each_pair's_order": {"agree": 1, "disagree": 0}, "mean_difference": 0.35, "mean_absolute_difference_as_percent_of_the_mean_size": 3.8, "mean_absolute_difference_in_changes_between_members_as_percent_of_their_mean_size": 5.0}}}, {"quantity": "the product's shortest bond from the centre to that ligand, in Å", "methods_and_checks": ["B3LYP-D4 in C-PCM water, with no outer waters. Each species' form was chosen by ωB97M-V, allowing for outer waters, and so needn't be its lowest without them, or in another method."], "members": [{"member": "fluoride, as HF", "note": "In [TiOF₃(OH)]²⁻.", "B3LYP-D4": 1.919}, {"member": "oxalate, as C₂H₂O₄", "note": "In [Ti(C₂O₄)₃]²⁻.", "B3LYP-D4": 1.966}]}]}